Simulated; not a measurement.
{"formula": "ZnNiTiO4", "space_group": "P4_122", "property": "Bader charges", "method": {"name": "r²SCAN+U (U = 2.4 eV on Ni and 1.4 eV on Ti), with Bader's analysis of the density", "program": "our DFT code", "known_error": "In our tests on over 100 crystals, our DFT code's and VASP's mean charges of an element differed by 0.01 e in the median, and by about 0.3 e at most, in perchlorates, where our DFT code's match a calculation with all the electrons."}, "notes": ["A Bader charge is not an oxidation state: in a salt it's usually smaller, and in an alloy it also counts how the atoms share the space.", "Our own script averages the atoms' charges, and gives any maximum of the density on a bond between two like atoms of a non-metal or metalloid to those atoms.", "The remaining notes are on the crystal's structure and ground state.", "In our tests on oxides of divalent Mn or Ni, the gap in r²SCAN with a U was mostly too narrow, by up to 1.8 eV.", "r²SCAN+U can choose the wrong magnetic order, or give one to a crystal that really has none."], "structure": {"cell": {"a": 5.955, "c": 8.371}, "sites": [["Zn", "4c", 0.2508, 0.2508, 0.375], ["Ni", "4a", 0, 0.2498, 0], ["Ti", "4b", 0.5, 0.2347, 0], ["O", "8d", 0.0236, 0.261, 0.7529], ["O", "8d", 0.2622, 0.4836, 0.9842]], "relaxed_in": "r²SCAN+U (U = 2.4 eV on Ni and 1.4 eV on Ti)", "starting_structure": "a guess, made by putting other elements into another crystal's structure, and relaxing or resizing it with learned potentials"}, "values": {"mean_charges_e": {"Zn": 1.36, "Ni": 1.31, "Ti": 2.38, "O": -1.26}, "mean_basin_volumes_Å3": {"Zn": 10.6, "Ni": 8.7, "Ti": 6.7, "O": 12.1}}, "ground_state": {"method": "r²SCAN+U", "program": "our DFT code", "energy_above_hull_meV_per_atom": 0, "magnetic_order": "antiferromagnetic"}, "run_times": {"this_property": ["Our DFT code, r²SCAN+U single point with Bader charges (56 atoms, 96 k-points, spin-polarised): 2.2 min on 16 vCPUs (AMD EPYC)."]}}